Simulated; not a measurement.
{"formula": "Ba2In2Bi2As", "space_group": "C2/m", "property": "plasma frequency and Fermi velocity", "method": {"name": "r²SCAN+rVV10", "program": "The DFT code and BoltzTraP2 26.3.1", "known_error": "In our tests on 28 metals, its plasma frequencies missed the measured ones by 13% in the median and were mostly too high, most of all in the magnets Fe and FeSn, at 1.7 and 2.6 times the measured."}, "notes": ["BoltzTraP2 interpolated the bands from 1822 irreducible k-points. The sums over the Fermi surface are at 300 K, without spin–orbit coupling. The plasma frequency is Drude's, unscreened. All electrons are taken to have one mean free path λ, which isn't calculated. Correlations that make electrons heavier are left out."], "values": {"plasma_frequency_eV": 4.38, "rms_fermi_velocity_1e5_m_per_s": 9.54, "resistivity_times_mean_free_path_1e-16_ohm_m2": 26.2, "lowest_plasma_frequency_eV": 1.03, "highest_plasma_frequency_eV": 5.49, "resistivity_times_mean_free_path_along_best_axis_1e-16_ohm_m2": 16.9, "resistivity_times_mean_free_path_along_worst_axis_1e-16_ohm_m2": 349}, "structure": {"cell": {"a": 13.201, "b": 4.37, "c": 8.644, "beta": 110.48}, "sites": [["Ba", "4i", 0.4947, 0, 0.7285], ["In", "4i", 0.2158, 0, 0.1022], ["Bi", "4i", 0.2106, 0, 0.6151], ["As", "2a", 0, 0, 0]], "relaxed_in": "r²SCAN+rVV10", "starting_structure": "a calculated one from the Alexandria database"}, "ground_state": {"method": "r²SCAN+rVV10", "program": "dft", "energy_above_hull_meV_per_atom": 75, "magnetic_order": "none"}, "notes_on_the_results": {"notes": ["The plasma frequency is 5.49 eV along c, 5.13 along b and 1.03 normal to the bc plane, with a root mean square of 4.38. On their own k-mesh, these sums have 0.27 states per eV and atom at the Fermi level.", "The resistivity times λ is 16.9 × 10⁻¹⁶ Ω m² along c, 19.0 along b and 349 normal to the bc plane, with a harmonic mean of 26.2."]}, "run_times": {"this_property": ["r²SCAN+rVV10 single point with band energies, 7 runs (7 atoms, 225 k-points): from 10 s (bands at 262 k-points) to 41 s (bands at 1,822 k-points) on 16 vCPUs (AMD EPYC), summing to 2.1 min.", "BoltzTraP2, band interpolation and Boltzmann transport, 4 runs (7 atoms, 3 bands): from 5 s (262 irreducible k-points) to 12 s (1,822 irreducible k-points) on 4 vCPUs (Intel Xeon), summing to 29 s.", "Together these used 36 vCPU-minutes."]}}